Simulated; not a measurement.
{"material": "amorphous SiO₂/largely crystalline HfO₂ with an oxide layer of 75% Ca and 25% Li", "family": "dipole layers between amorphous silica and largely crystalline hafnia", "design": {"dopant": "Ca", "codopant": "Li", "share": 25}, "added_cations_1e14_per_cm2": {"Ca": 5.44, "Li": 1.81}, "method": "Learned potentials made this structure. NEP89 quenched the two films, and PET-MAD relaxed them, and then, with every mass set to 25 u, melted the middle of the stack at 5000 K, held it at 3200 K for 4.5 ps, cooled it to 1400 K in 9 ps and then to 100 K, and relaxed it. r²SCAN at 500 eV (PAW, Γ point, dipole correction) then relaxed it for up to 12 steps, towards 0.12 eV/Å. Atoms tagged 0 stayed where the potentials put them, and those tagged 2 moved as one body. The undoped stacks' and crystalline oxides' values were calculated beforehand in the DFT code, with the same PAW files. A threshold shift is the vacuum step of a blank, which is the same stack with a layer of HfO₂, less this stack's.", "check_against_measurements": "This method missed its check: for six elements, differences between mean shifts were 0.32 V off, where 0.25 was allowed and predicting no change gives 0.44. That supports a large change's direction, and not its size. The other quantities are unchecked. No measured shift was compared for Ca. No measured shift was compared for Li.", "limits": "There is no silicon channel, gate metal or fixed charge, and the layer was put at the interface by hand. The potentials have no explicit long-range electrostatics. PET-MAD's energies favour large dipoles more than r²SCAN's do, so it probably exaggerates differences between layers. The slab's free faces can set its gap. The melt's height is fixed by an assumed volume for each oxide, which the added thickness mostly repeats.", "note": "This is one small glass. Its step scatters from glass to glass by 0.6 to 1.2 V, depending on the layer, so only the mean of many is a prediction. A state's shares are as the DFT code divides it among the atoms, and another division would give other shares.", "zero_of_the_shifts": "The blank only adds HfO₂ to HfO₂, which should shift nothing, yet its vacuum step lies 0.26 ± 0.05 V from that of the stack with no layer, for an unknown cause. So the zero of these shifts is unsure by about that much, and those from the blank were mostly more negative than the measured ones.", "threshold_shift_of_all_cells_V": {"mean": -0.834, "standard_error": 0.082, "cells": 124, "mean_from_the_stack_with_no_layer": -0.563}, "r2SCAN": {"vacuum_step_hafnia_less_silica_eV": -0.938, "slab_gap_eV": 3.857, "highest_filled_state_shares": {"Si": 0.04, "O": 0.95, "Hf": 0.01, "Li": 0.0, "Ca": 0.01}, "lowest_empty_state_shares": {"Si": 0.0, "O": 0.4, "Hf": 0.6, "Li": 0.0, "Ca": 0.0}, "threshold_shift_V": -0.481, "largest_force_left_eV_per_angstrom": 0.148, "dopants": {"Ca": {"effective_coordination_number": 4.82, "oxygen_bond_angstrom": 2.335, "share_of_its_oxygens_on_Si": 0.62, "share_of_its_oxygens_on_Hf": 0.58}, "Li": {"effective_coordination_number": 2.66, "oxygen_bond_angstrom": 1.917, "share_of_its_oxygens_on_Si": 0.8, "share_of_its_oxygens_on_Hf": 0.2}}, "Si_O_Si_bridges": 41, "oxygens_on_one_Si": 14, "O_O_bonds": 0}, "structure_from_the_learned_potentials": {"cell_angstrom": [10.5, 10.5, 28.0], "elements": "Si O O Si Si Si Si O O Si Si O Si O O O O O O Si O O Si O O O O Si O Si O Si O O O O O O Si O O O Si O Si O Si Si O Si O Si Si O O Si O O O O O O O Si O Si O O O O O O O O O Hf Hf Hf O O O Hf O Hf O Hf O Hf Hf Hf O O O Hf O O Hf Hf O O Hf Hf O O O Hf O O Hf O O Hf O O O O O Hf Hf O O Hf O O Hf O O Hf Hf O O O O O O O O O O O Hf O O O O Li O Ca O O Ca O Ca O Ca Li Ca O Ca", "tags": "000110000011010101110110011001011111011101001111100011011110010010101010121212222212222122112112112121211122111211212122112212222111211211211122111111111111111", "positions_angstrom": [[0.76, 0.581, 5.72], [4.452, 4.374, 7.886], [8.65, 3.185, 6.609], [3.219, 4.895, 14.604], [9.358, 3.935, 10.366], [4.683, 7.5, 6.42], [5.706, 1.906, 5.813], [0.191, 9.733, 6.427], [2.17, 0.05, 5.068], [8.631, 1.666, 6.02], [6.62, 6.805, 10.506], [3.842, 8.31, 10.366], [9.533, 9.768, 7.57], [1.545, 7.066, 12.069], [4.379, 6.017, 5.807], [7.839, 3.77, 10.737], [1.183, 1.844, 6.646], [2.049, 2.102, 11.033], [10.196, 5.151, 11.177], [5.058, 2.38, 14.529], [5.341, 3.475, 5.548], [5.523, 10.139, 9.295], [8.166, 6.15, 13.238], [3.704, 10.429, 7.323], [3.813, 7.754, 7.776], [4.652, 10.152, 11.931], [3.014, 5.879, 15.914], [9.352, 4.511, 7.213], [2.787, 3.875, 5.91], [2.942, 0.22, 15.416], [4.206, 8.718, 5.429], [0.067, 6.681, 11.693], [10.049, 10.003, 9.048], [7.359, 6.93, 14.398], [9.758, 4.504, 16.521], [4.1, 1.03, 14.581], [7.197, 1.58, 5.27], [6.288, 8.306, 10.963], [4.131, 5.077, 9.34], [9.576, 6.899, 13.005], [8.646, 0.603, 7.263], [5.35, 5.8, 10.168], [1.56, 3.396, 6.857], [2.054, 3.38, 8.402], [2.972, 7.683, 9.155], [10.035, 7.881, 10.656], [0.39, 9.135, 10.102], [2.78, 2.696, 9.709], [1.604, 8.507, 9.192], [7.62, 7.162, 7.568], [9.89, 1.242, 5.027], [4.726, 0.668, 8.353], [5.084, 9.344, 10.655], [3.792, 3.832, 10.32], [8.622, 8.436, 7.565], [0.566, 1.477, 11.471], [7.393, 6.816, 9.118], [3.762, 1.481, 9.339], [0.732, 10.328, 11.176], [9.582, 4.357, 8.809], [0.354, 4.46, 6.578], [0.245, 1.522, 13.036], [4.675, 0.869, 5.093], [4.265, 4.461, 6.262], [10.106, 2.463, 10.614], [3.661, 10.243, 5.698], [2.858, 6.074, 9.333], [8.454, 5.859, 6.984], [0.743, 6.91, 17.353], [5.608, 1.663, 7.43], [8.287, 4.63, 13.768], [6.298, 7.531, 6.681], [1.115, 3.178, 17.607], [6.523, 1.567, 22.971], [5.402, 8.875, 19.366], [5.085, 1.566, 21.445], [6.722, 6.718, 18.666], [10.34, 5.062, 21.441], [6.197, 10.315, 21.158], [8.968, 5.06, 22.909], [3.671, 6.822, 20.965], [10.335, 1.566, 21.442], [2.433, 9.435, 14.554], [5.082, 8.567, 21.45], [3.669, 10.319, 20.962], [7.67, 10.314, 22.543], [8.929, 3.306, 20.957], [1.725, 6.994, 19.144], [7.673, 6.814, 22.543], [7.674, 3.311, 22.541], [0.199, 8.381, 19.413], [0.384, 9.581, 16.69], [3.712, 8.571, 22.923], [1.25, 5.043, 16.701], [2.401, 5.176, 18.564], [8.923, 6.816, 20.958], [3.852, 10.209, 18.747], [7.19, 10.161, 19.138], [1.271, 8.566, 22.97], [10.325, 5.055, 19.362], [2.42, 6.816, 22.547], [6.029, 3.316, 18.818], [6.206, 3.314, 21.15], [5.355, 1.298, 19.379], [2.909, 8.432, 18.606], [9.423, 3.604, 18.422], [0.956, 3.314, 21.15], [6.529, 5.062, 22.97], [2.664, 3.155, 18.93], [4.294, 3.179, 17.914], [5.354, 2.406, 12.964], [2.422, 3.314, 22.544], [5.138, 8.641, 14.71], [1.635, 4.33, 14.732], [0.949, 6.816, 21.157], [7.895, 8.333, 19.173], [0.947, 10.317, 21.156], [9.652, 8.406, 17.743], [2.418, 10.317, 22.547], [8.964, 8.566, 22.913], [7.535, 4.772, 18.24], [7.754, 0.953, 16.352], [3.713, 1.566, 22.919], [3.678, 3.312, 20.961], [6.781, 8.389, 15.684], [6.198, 6.817, 21.159], [1.276, 5.063, 22.97], [10.334, 8.567, 21.443], [5.089, 5.063, 21.446], [9.604, 1.74, 16.136], [10.201, 1.855, 19.23], [8.089, 9.889, 15.112], [8.92, 10.317, 20.956], [5.399, 5.185, 19.417], [2.333, 1.114, 18.752], [6.524, 8.565, 22.973], [3.702, 10.231, 16.778], [8.925, 10.383, 17.97], [1.271, 1.569, 22.971], [5.702, 7.134, 17.067], [0.47, 0.957, 17.486], [1.688, 1.162, 15.771], [3.717, 5.065, 22.915], [8.963, 1.561, 22.916], [8.218, 7.212, 16.965], [3.982, 1.374, 12.128], [6.406, 2.173, 15.442], [3.614, 7.943, 16.326], [4.243, 3.674, 15.052], [7.594, 2.212, 18.138], [3.369, 7.846, 12.934], [3.841, 5.643, 13.354], [7.69, 5.186, 15.929], [6.485, 10.063, 17.24], [0.165, 10.168, 14.448], [5.236, 10.182, 13.67], [10.171, 3.283, 14.343], [7.276, 6.176, 11.839], [6.068, 4.11, 11.878]]}, "structure_after_r2SCAN": {"cell_angstrom": [10.5, 10.5, 28.0], "elements": "Si O O Si Si Si Si O O Si Si O Si O O O O O O Si O O Si O O O O Si O Si O Si O O O O O O Si O O O Si O Si O Si Si O Si O Si Si O O Si O O O O O O O Si O Si O O O O O O O O O Hf Hf Hf O O O Hf O Hf O Hf O Hf Hf Hf O O O Hf O O Hf Hf O O Hf Hf O O O Hf O O Hf O O Hf O O O O O Hf Hf O O Hf O O Hf O O Hf Hf O O O O O O O O O O O Hf O O O O Li O Ca O O Ca O Ca O Ca Li Ca O Ca", "tags": "000110000011010101110110011001011111011101001111100011011110010010101010121212222212222122112112112121211122111211212122112212222111211211211122111111111111111", "positions_angstrom": [[0.76, 0.581, 5.72], [4.452, 4.374, 7.886], [8.65, 3.185, 6.609], [2.857, 4.994, 14.945], [9.406, 3.82, 10.322], [4.683, 7.5, 6.42], [5.706, 1.906, 5.813], [0.191, 9.733, 6.427], [2.17, 0.05, 5.068], [8.631, 1.666, 6.02], [6.562, 6.775, 10.482], [3.796, 8.327, 10.334], [9.533, 9.768, 7.57], [1.507, 7.008, 11.877], [4.379, 6.017, 5.807], [7.901, 3.55, 10.67], [1.183, 1.844, 6.646], [2.052, 2.002, 11.043], [10.179, 5.034, 11.175], [4.746, 2.42, 14.516], [5.341, 3.475, 5.548], [5.523, 10.125, 9.282], [8.095, 6.105, 13.188], [3.704, 10.429, 7.323], [3.813, 7.754, 7.776], [4.611, 10.167, 11.895], [2.705, 5.584, 16.466], [9.352, 4.511, 7.213], [2.787, 3.875, 5.91], [2.618, 0.198, 15.311], [4.206, 8.718, 5.429], [0.017, 6.588, 11.633], [10.038, 9.97, 9.056], [7.233, 6.917, 14.278], [9.336, 4.334, 16.456], [3.76, 1.09, 14.523], [7.197, 1.58, 5.27], [6.231, 8.266, 10.97], [4.096, 5.042, 9.346], [9.552, 6.779, 12.979], [8.646, 0.603, 7.263], [5.311, 5.748, 10.187], [1.56, 3.396, 6.857], [2.054, 3.38, 8.402], [2.943, 7.656, 9.135], [9.94, 7.802, 10.619], [0.345, 9.043, 10.092], [2.747, 2.666, 9.716], [1.547, 8.432, 9.154], [7.62, 7.162, 7.568], [9.89, 1.242, 5.027], [4.726, 0.668, 8.353], [5.057, 9.335, 10.637], [3.718, 3.821, 10.34], [8.622, 8.436, 7.565], [0.545, 1.383, 11.436], [7.325, 6.802, 9.093], [3.768, 1.49, 9.332], [0.718, 10.226, 11.179], [9.582, 4.357, 8.809], [0.354, 4.46, 6.578], [0.099, 1.479, 12.966], [4.675, 0.869, 5.093], [4.265, 4.461, 6.262], [10.182, 2.359, 10.468], [3.661, 10.243, 5.698], [2.837, 6.051, 9.31], [8.454, 5.859, 6.984], [0.346, 6.79, 17.376], [5.608, 1.663, 7.43], [8.078, 4.556, 13.667], [6.298, 7.531, 6.681], [0.68, 2.982, 17.592], [6.096, 1.426, 22.875], [5.042, 8.717, 19.267], [4.657, 1.425, 21.35], [6.3, 6.618, 18.538], [9.913, 4.92, 21.345], [5.77, 10.174, 21.063], [8.54, 4.919, 22.814], [3.244, 6.68, 20.87], [9.908, 1.424, 21.347], [2.126, 9.465, 14.374], [4.655, 8.426, 21.355], [3.242, 10.178, 20.867], [7.243, 10.173, 22.448], [8.502, 3.164, 20.862], [1.432, 6.927, 19.115], [7.246, 6.672, 22.448], [7.246, 3.169, 22.446], [-0.116, 8.305, 19.344], [0.004, 9.421, 16.565], [3.284, 8.43, 22.827], [0.771, 4.9, 16.865], [1.834, 4.969, 18.823], [8.496, 6.674, 20.863], [3.503, 10.078, 18.601], [6.827, 10.024, 19.071], [0.844, 8.425, 22.875], [9.774, 4.856, 19.25], [1.993, 6.674, 22.452], [5.565, 3.19, 18.681], [5.779, 3.173, 21.054], [4.909, 1.158, 19.278], [2.596, 8.298, 18.438], [8.943, 3.38, 18.343], [0.529, 3.172, 21.054], [6.101, 4.921, 22.875], [2.204, 2.968, 18.929], [3.797, 3.056, 17.851], [5.186, 2.415, 12.981], [1.995, 3.172, 22.449], [4.91, 8.667, 14.557], [1.296, 4.412, 14.861], [0.522, 6.674, 21.062], [7.528, 8.192, 19.075], [0.52, 10.175, 21.061], [9.303, 8.251, 17.688], [1.991, 10.176, 22.451], [8.536, 8.424, 22.818], [7.055, 4.579, 18.052], [7.38, 0.864, 16.322], [3.286, 1.425, 22.824], [3.251, 3.171, 20.866], [6.486, 8.332, 15.575], [5.771, 6.675, 21.064], [0.849, 4.922, 22.875], [9.907, 8.425, 21.347], [4.662, 4.922, 21.351], [9.226, 1.644, 16.138], [9.797, 1.664, 19.181], [7.692, 9.901, 14.977], [8.492, 10.175, 20.861], [4.999, 5.062, 19.316], [1.927, 0.903, 18.664], [6.096, 8.424, 22.878], [3.368, 10.11, 16.629], [8.565, 10.231, 17.873], [0.843, 1.428, 22.876], [5.357, 7.053, 16.902], [0.098, 0.779, 17.448], [1.316, 1.066, 15.71], [3.289, 4.923, 22.82], [8.536, 1.419, 22.82], [7.867, 7.08, 16.882], [3.844, 1.362, 12.097], [6.036, 2.208, 15.512], [3.286, 7.747, 16.048], [3.957, 3.775, 14.912], [7.174, 1.984, 18.186], [3.174, 8.061, 12.842], [3.33, 6.229, 14.068], [7.332, 5.09, 15.822], [6.136, 9.933, 17.153], [-0.136, 10.082, 14.37], [5.188, 10.264, 13.644], [9.971, 3.16, 14.401], [7.292, 6.098, 11.74], [6.288, 3.931, 11.901]]}, "run_times": ["melt and quench of 2 cells with the learned potential PET-MAD, 64 runs (159 atoms): 1,928 to 5,851 s each on 4 vCPUs (AMD EPYC, Intel Xeon).", "r²SCAN relaxation, 124 runs (159 atoms): 124 to 1,254 s each on 16 vCPUs (AMD EPYC, Intel Xeon).", "HSE06 single point, 4 runs (159 atoms): 362 to 1,818 s each on 16 vCPUs (AMD EPYC, Intel Xeon)."]}